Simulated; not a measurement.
{"material": "amorphous Ti₀.₈B₀.₂O₁.₃₈N₀.₃₅ on GaN", "family": "amorphous insulators on GaN and silicon carbide", "design": {"channel": "GaN", "host": "Ti", "guest": "B", "share": 0.2, "nitrogen": 0.2}, "what": "one cell of amorphous Ti₀.₈B₀.₂O₁.₃₈N₀.₃₅", "formula": "Ti32B8N14O55", "method": "Quenched from the melt with the learned potential PET-MAD, which also gave the vibrations, and relaxed with its cell in r²SCAN (our DFT code). The gap with vibrations is from one snapshot, so its difference from the gap at rest is noisy. A gap is at Γ. It passes over one filled level for every 20 anions, and up to as many empty ones that are spread over fewer than ten atoms. The optical permittivity is from r²SCAN in VASP.", "check_against_measurements": {"summary": "Barriers for holes were compared with 18 photoemission values from three groups, mostly of simple oxides on GaN. A change of insulator within one group's values was 0.63 eV off, against 1.03 eV for predicting no change, but among the metal oxides alone it was hardly better than predicting no change. Barriers for electrons failed the same check (1.6 eV off, no better than no change), and oxynitrides, the interface's own dipole and the other properties are unchecked.", "properties": {"barrier for holes": {"bar": "missed, with an error in a change of 0.63 eV, where 0.5 was allowed and predicting no change gives 1.03", "least_change_taken_as_resolved": "0.65 eV"}}, "failed": {"barrier for electrons": "an error in a change of 1.63 eV, against a bar of 0.50 and 1.60 for predicting no change"}}, "known_limit": "Against 12 measured cases on GaN and SiC, ten of this method's conduction edges were within about 0.8 eV, as often high as low. MgO's was about 3 eV too low, and that of an oxide of Al and Ti 1.5 eV too high. So a change in the barrier for electrons between insulators was no better than predicting none.", "caveats": ["By our own rule, a cell is partly crystallised if its cations' strongest Bragg peak is over half a perfect crystal's. Glassy ones have 0.15 to 0.4 of it, and some lie between.", "The hybrid's gaps of these glasses can miss those of real films by about 2 eV either way. Silica's is 9.9 eV against a measured 8.9 (Afanas'ev and Stesmans, 2000), and MgO's barriers on GaN are 2.3 eV for holes and 0.1 for electrons, against a measured 1.2 and 2.8 (Supardan and colleagues, 2019)."], "quench_ps": 13.8, "partly_crystallised": false, "gap_ev": {"r2scan": 2.688, "hse06": 3.711, "dielectric_dependent_pbe0": 3.845, "dielectric_dependent_pbe0_with_vibrations": 3.718}, "cations": {"B": {"anions_around": 3.125, "median_bond_angstrom": 1.404}, "Ti": {"anions_around": 5.594, "median_bond_angstrom": 1.969}}, "largest_force_left_ev_angstrom": 0.042, "structure_from_learned_potential": {"lattice_angstrom": [[10.972, 0.0, 0.0], [0.0, 10.972, 0.0], [0.0, 0.0, 10.972]], "sites_fractional": [["O", 0.3459, 0.2428, 0.3834], ["O", 0.7223, 0.3692, 0.7631], ["O", 0.3658, 0.4181, 0.1916], ["O", 0.1057, 0.1985, 0.821], ["N", 0.8529, 0.2942, 0.4296], ["O", 0.3529, 0.1104, 0.7479], ["Ti", 0.5792, 0.3783, 0.9121], ["Ti", 0.2157, 0.3593, 0.4315], ["Ti", 0.0702, 0.6487, 0.0292], ["O", 0.8595, 0.0955, 0.9049], ["Ti", 0.1061, 0.0393, 0.4919], ["O", 0.4602, 0.6503, 0.1225], ["N", 0.6699, 0.4991, 0.0217], ["Ti", 0.5608, 0.1814, 0.0802], ["Ti", 0.2725, 0.7325, 0.8124], ["O", 0.808, 0.812, 0.756], ["Ti", 0.8876, 0.4291, 0.7512], ["Ti", 0.4452, 0.0018, 0.8345], ["N", 0.6956, 0.759, 0.1715], ["O", 0.9776, 0.6741, 0.8977], ["B", 0.4321, 0.7124, 0.2275], ["Ti", 0.4217, 0.0759, 0.3345], ["Ti", 0.799, 0.3888, 0.0621], ["O", 0.1566, 0.5936, 0.2071], ["N", 0.1098, 0.3693, 0.2895], ["N", 0.8276, 0.8834, 0.0092], ["Ti", 0.6412, 0.8187, 0.3434], ["O", 0.1299, 0.4496, 0.5525], ["O", 0.3289, 0.7813, 0.2373], ["N", 0.9254, 0.9783, 0.1893], ["B", 0.9431, 0.8239, 0.4292], ["O", 0.5692, 0.9703, 0.7294], ["O", 0.1807, 0.2207, 0.5417], ["O", 0.7416, 0.5515, 0.4674], ["Ti", 0.6272, 0.0107, 0.5694], ["O", 0.7643, 0.0405, 0.4862], ["B", 0.6679, 0.2552, 0.7453], ["N", 0.7071, 0.2564, 0.0408], ["O", 0.185, 0.6948, 0.4314], ["B", 0.0004, 0.9964, 0.2913], ["N", 0.6733, 0.1962, 0.627], ["O", 0.9354, 0.3013, 0.6607], ["O", 0.6687, 0.8128, 0.5127], ["Ti", 0.2078, 0.415, 0.1556], ["Ti", 0.6574, 0.8549, 0.0329], ["Ti", 0.173, 0.7541, 0.2755], ["B", 0.7132, 0.7296, 0.7862], ["O", 0.4799, 0.4304, 0.7855], ["O", 0.2982, 0.8995, 0.8119], ["O", 0.084, 0.4661, 0.0405], ["Ti", 0.8849, 0.8109, 0.164], ["N", 0.0357, 0.9059, 0.8025], ["Ti", 0.3339, 0.1301, 0.5786], ["Ti", 0.8401, 0.1808, 0.5518], ["O", 0.4855, 0.8625, 0.952], ["O", 0.0397, 0.113, 0.3294], ["O", 0.6888, 0.646, 0.6986], ["O", 0.9145, 0.5767, 0.6682], ["O", 0.4324, 0.0907, 0.985], ["O", 0.4504, 0.286, 0.618], ["O", 0.3499, 0.4599, 0.4222], ["O", 0.2041, 0.2736, 0.0508], ["Ti", 0.4536, 0.3702, 0.3268], ["B", 0.5587, 0.2363, 0.5496], ["O", 0.2857, 0.359, 0.7253], ["O", 0.8019, 0.1633, 0.2351], ["O", 0.8449, 0.8021, 0.3493], ["O", 0.5493, 0.9514, 0.3272], ["O", 0.6514, 0.0256, 0.0766], ["Ti", 0.8207, 0.0814, 0.0776], ["O", 0.4362, 0.6967, 0.812], ["B", 0.409, 0.3623, 0.7125], ["Ti", 0.9931, 0.5191, 0.2546], ["O", 0.9784, 0.5753, 0.3978], ["O", 0.2185, 0.6825, 0.9572], ["Ti", 0.615, 0.5915, 0.1506], ["O", 0.8923, 0.3896, 0.9209], ["O", 0.3104, 0.0547, 0.2071], ["O", 0.4749, 0.3161, 0.016], ["O", 0.0686, 0.7922, 0.1378], ["Ti", 0.9295, 0.2464, 0.2763], ["O", 0.9595, 0.2444, 0.0855], ["N", 0.948, 0.7632, 0.5465], ["Ti", 0.9959, 0.7392, 0.738], ["N", 0.0446, 0.9001, 0.3777], ["Ti", 0.1598, 0.0206, 0.8046], ["O", 0.297, 0.0251, 0.4423], ["O", 0.6052, 0.4622, 0.2696], ["O", 0.5131, 0.2012, 0.2393], ["O", 0.5939, 0.2153, 0.8341], ["O", 0.1828, 0.0284, 0.977], ["Ti", 0.7808, 0.6824, 0.5633], ["Ti", 0.049, 0.3101, 0.956], ["Ti", 0.1265, 0.3247, 0.6948], ["Ti", 0.8781, 0.9415, 0.8574], ["O", 0.1935, 0.0118, 0.6323], ["B", 0.5167, 0.7589, 0.8825], ["N", 0.6459, 0.7416, 0.8953], ["O", 0.9214, 0.6264, 0.1435], ["O", 0.9748, 0.0762, 0.5755], ["O", 0.517, 0.7043, 0.3209], ["O", 0.5895, 0.324, 0.4533], ["Ti", 0.7277, 0.4095, 0.3877], ["Ti", 0.0853, 0.6202, 0.5371], ["O", 0.0644, 0.4284, 0.8035], ["N", 0.1509, 0.6862, 0.6921], ["Ti", 0.282, 0.1186, 0.0608], ["N", 0.5032, 0.1129, 0.5065], ["O", 0.8479, 0.4136, 0.2344]]}, "structure_after_r2scan": {"lattice_angstrom": [[10.883, -0.174, -0.056], [-0.174, 10.691, 0.001], [-0.056, 0.001, 11.14]], "sites_fractional": [["O", 0.3371, 0.2437, 0.3722], ["O", 0.7217, 0.3461, 0.7847], ["O", 0.3781, 0.4304, 0.192], ["O", 0.1112, 0.2028, 0.8221], ["N", 0.8542, 0.2918, 0.4287], ["O", 0.3479, 0.1171, 0.7536], ["Ti", 0.5855, 0.3754, 0.9195], ["Ti", 0.2134, 0.3594, 0.4322], ["Ti", 0.0767, 0.6522, 0.0272], ["O", 0.8588, 0.098, 0.9011], ["Ti", 0.1018, 0.0331, 0.4987], ["O", 0.4542, 0.6664, 0.1125], ["N", 0.6671, 0.5084, 0.0207], ["Ti", 0.5644, 0.1798, 0.0887], ["Ti", 0.2734, 0.7377, 0.8117], ["O", 0.8072, 0.807, 0.7463], ["Ti", 0.8865, 0.4251, 0.7617], ["Ti", 0.465, 0.027, 0.8324], ["N", 0.6946, 0.7566, 0.1685], ["O", 0.9803, 0.6735, 0.898], ["B", 0.4283, 0.72, 0.2208], ["Ti", 0.4132, 0.0735, 0.3373], ["Ti", 0.7995, 0.4073, 0.0656], ["O", 0.1643, 0.5978, 0.2075], ["N", 0.1113, 0.3697, 0.2873], ["N", 0.8329, 0.8819, 0.0086], ["Ti", 0.6429, 0.816, 0.3428], ["O", 0.125, 0.4518, 0.5501], ["O", 0.3305, 0.7936, 0.2378], ["N", 0.928, 0.9779, 0.1904], ["B", 0.9409, 0.8171, 0.4258], ["O", 0.5601, 0.9645, 0.7124], ["O", 0.1831, 0.22, 0.5463], ["O", 0.7487, 0.5517, 0.4656], ["Ti", 0.6167, 0.001, 0.555], ["O", 0.7582, 0.0404, 0.4804], ["B", 0.6615, 0.2345, 0.7507], ["N", 0.7065, 0.2675, 0.0369], ["O", 0.1992, 0.7029, 0.4342], ["B", 0.0016, 0.9956, 0.2937], ["N", 0.6691, 0.1932, 0.6273], ["O", 0.9325, 0.3019, 0.6641], ["O", 0.6638, 0.8101, 0.51], ["Ti", 0.2166, 0.419, 0.1585], ["Ti", 0.659, 0.8533, 0.0283], ["Ti", 0.1742, 0.7609, 0.2794], ["B", 0.7087, 0.7243, 0.78], ["O", 0.4893, 0.4221, 0.7896], ["O", 0.2988, 0.9058, 0.8207], ["O", 0.0945, 0.467, 0.0409], ["Ti", 0.8854, 0.8064, 0.1613], ["N", 0.0318, 0.9091, 0.8026], ["Ti", 0.3305, 0.1247, 0.5837], ["Ti", 0.8377, 0.179, 0.553], ["O", 0.4963, 0.8748, 0.9368], ["O", 0.0378, 0.1137, 0.3381], ["O", 0.6762, 0.6388, 0.6953], ["O", 0.9013, 0.5757, 0.6795], ["O", 0.4292, 0.0875, 0.9966], ["O", 0.4483, 0.2879, 0.6167], ["O", 0.3497, 0.4628, 0.4243], ["O", 0.2087, 0.2755, 0.055], ["Ti", 0.4526, 0.3722, 0.3298], ["B", 0.5561, 0.236, 0.5508], ["O", 0.288, 0.3748, 0.7199], ["O", 0.7965, 0.1586, 0.2303], ["O", 0.8398, 0.7974, 0.3478], ["O", 0.5486, 0.949, 0.3378], ["O", 0.6562, 0.026, 0.0729], ["Ti", 0.8314, 0.0818, 0.0748], ["O", 0.4356, 0.7014, 0.8033], ["B", 0.4123, 0.3654, 0.7113], ["Ti", 0.0001, 0.5188, 0.2518], ["O", 0.989, 0.5872, 0.3876], ["O", 0.2246, 0.6881, 0.9581], ["Ti", 0.6021, 0.5934, 0.1511], ["O", 0.8986, 0.3921, 0.9317], ["O", 0.2995, 0.0488, 0.2125], ["O", 0.4764, 0.3124, 0.0192], ["O", 0.0698, 0.794, 0.1396], ["Ti", 0.9271, 0.242, 0.2784], ["O", 0.9655, 0.23, 0.0855], ["N", 0.9479, 0.7594, 0.5441], ["Ti", 0.9947, 0.7351, 0.7398], ["N", 0.044, 0.8955, 0.3753], ["Ti", 0.1664, 0.0218, 0.8111], ["O", 0.287, 0.0221, 0.4444], ["O", 0.6114, 0.462, 0.2675], ["O", 0.5122, 0.1999, 0.2433], ["O", 0.5839, 0.1816, 0.834], ["O", 0.1733, 0.0279, 0.9812], ["Ti", 0.7772, 0.6817, 0.5678], ["Ti", 0.0536, 0.3062, 0.9602], ["Ti", 0.1274, 0.3324, 0.6959], ["Ti", 0.875, 0.9405, 0.8539], ["O", 0.1927, 0.0039, 0.6346], ["B", 0.5196, 0.7665, 0.8708], ["N", 0.6473, 0.7429, 0.8883], ["O", 0.9215, 0.6179, 0.1346], ["O", 0.9696, 0.071, 0.5794], ["O", 0.5139, 0.6987, 0.3121], ["O", 0.589, 0.3264, 0.4546], ["Ti", 0.7297, 0.4072, 0.3856], ["Ti", 0.0925, 0.6291, 0.5333], ["O", 0.064, 0.4334, 0.805], ["N", 0.149, 0.6894, 0.6907], ["Ti", 0.2802, 0.1146, 0.0664], ["N", 0.4943, 0.1138, 0.5035], ["O", 0.8516, 0.4088, 0.2352]]}, "run_times": ["r²SCAN and HSE06 on the channel's crystal in our DFT code (4 atoms): 11 s on 16 vCPUs (Intel Xeon).", "melt, quench and vibrations of the glass with PET-MAD, 6 runs (109 atoms): 2,207 to 2,312 s each on 4 vCPUs (AMD EPYC).", "r²SCAN relaxation of the glass in our DFT code, 6 runs (109 atoms): 179 to 1,024 s each on 16 vCPUs (AMD EPYC, Intel Xeon).", "levels of the glass in our DFT code, once with HSE06 and twice with dielectric-dependent PBE0, 6 runs (109 atoms): 311 to 602 s each on 16 vCPUs (AMD EPYC, Intel Xeon).", "melt and quench of the insulator on the channel with PET-MAD, 10 runs (299 atoms): 1,542 to 3,973 s each on 16 vCPUs (AMD EPYC).", "r²SCAN relaxation of the stack in our DFT code, 10 runs (389 atoms): 421 to 903 s each on 16 vCPUs (AMD EPYC, Intel Xeon)."]}